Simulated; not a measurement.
{"series": "On surfaces of HfO₂ that end in a halide, a metal atom takes 4 acac in exchange for the surface's halide", "what_changes": "the face or the site", "about": "These values are gathered from the members' own records, and the series may have further members that aren't given here. A pair of members is compared in the methods that have both. The methods disagree on it if two put it in opposite orders, each by more than any stated margin, and it's otherwise too close to tell if one is within that margin. Signs are counted likewise. A percentage is null where the mean size is within the margin. Agreement between methods doesn't show that they're right.", "quantities": [{"quantity": "the energy to take up the last ligand from its acid, in eV", "methods_and_checks": ["A model of a step in thermal atomic layer etching. Materials and reagents are varied systematically, so this pair needn't be a known or workable etch. Each value is the energy of its equation's right side less the left, so a large positive one is a very unfavourable step. What isn't in square brackets is a gas. Each gas is the one written molecule, though some would condense or form dimers, as those of Al and Ga do strongly. Plane-wave PAW DFT, with no zero-point terms. Learned potentials proposed the structures, r²SCAN+rVV10 converged them, and any other method is a single point on those. RPBE has no dispersion term, so can put a state that dispersion binds, as it does a large adsorbed molecule, far too high. This sort missed our check against the temperatures at which chlorosilanes and TiCl₄ begin to etch fluoride powders, which tests only an order. Over 17 cases, the energy of an atom's whole removal from one flat face in r²SCAN+rVV10 put 28 of 38 like pairs (74%) in the measured order, where the mark was 75% and chance gives 50%. Those cases rest on seven slabs, and no other ligand or sort of surface was tested. With two or more ligands on the atom, one search alone can miss a far lower form. "], "members": [{"member": "amorphous HfO₂ with 6.7 F per nm²", "note": "[Hf with 3 acac] + Hacac → [Hf with 4 acac] + HF. It starts from a rebuilt surface, 0.21 eV below the prepared one in r²SCAN+rVV10, in which the Hf atom has 5 F and 1 O as neighbours. An O and an F beside that atom have traded sites. With 3 acac, 1 of the surface's own O has changed site. That state's energy includes this, on which the methods can differ much. With 4 acac, 1 of the surface's own O has changed site. That state's energy includes this, on which the methods can differ much. acac is acetylacetonate. The whole face can rebuild to a lower form. Its own record lists a doubt.", "r²SCAN+rVV10": 0.75, "HSE06-D3(BJ)": 0.67, "rev-vdW-DF2": 0.88, "RPBE": 2.29, "ωB97M-V": 0.51}, {"member": "chlorinated monoclinic HfO₂(-111), with 9.2 Cl per nm²", "note": "[Hf with 3 acac] + Hacac → [Hf with 4 acac] + HCl. It starts from a rebuilt surface, 0.76 eV below the prepared one in r²SCAN+rVV10, in which the Hf atom has already come out onto the surface, 3.2 Å from its site, and has 5 Cl and 1 O as neighbours. Some O and Cl have also changed sites. With 3 acac, 1 of the surface's own O has changed site. That state's energy includes this, on which the methods can differ much. With 3 acac, the Hf atom has moved 2.1 Å from its place in the rebuilt surface. With 4 acac, 1 of the surface's own O has changed site. That state's energy includes this, on which the methods can differ much. With 4 acac, the Hf atom has moved 3.3 Å from its place in the rebuilt surface, and is already partly removed. acac is acetylacetonate. Its own record lists a doubt.", "r²SCAN+rVV10": 0.38, "HSE06-D3(BJ)": 0.46, "rev-vdW-DF2": 0.09, "ωB97M-V": 0.48}, {"member": "fluorinated monoclinic HfO₂(-111), with 18.3 F per nm²", "note": "[Hf with 3 acac] + Hacac → [Hf with 4 acac] + HF. It starts from a rebuilt surface, 1.19 eV below the prepared one in r²SCAN+rVV10, in which the Hf atom has already come out onto the surface, 6.3 Å from its site, and has 6 F as neighbours. An O and an F have also traded sites 8 Å from that atom, which gives 0.2 eV of that gain. With 3 acac, 1 of the surface's own O has changed site. That state's energy includes this, on which the methods can differ much. With 3 acac, the Hf atom has moved 6.4 Å from its place in the rebuilt surface. With 4 acac, 1 of the surface's own O has changed site. That state's energy includes this, on which the methods can differ much. With 4 acac, the Hf atom has moved 6.4 Å from its place in the rebuilt surface. acac is acetylacetonate. By a learned potential, the surface with 4 acac on its Hf atom and 4 F fewer is metastable by about 0.4 eV. The whole face can rebuild to a lower form. Its own record lists a doubt.", "r²SCAN+rVV10": 0.69, "HSE06-D3(BJ)": 0.71, "rev-vdW-DF2": 0.79, "RPBE": 2.21, "ωB97M-V": 0.48}]}, {"quantity": "the energy for the atom to leave with its ligands, in eV", "methods_and_checks": ["A model of a step in thermal atomic layer etching. Materials and reagents are varied systematically, so this pair needn't be a known or workable etch. Each value is the energy of its equation's right side less the left, so a large positive one is a very unfavourable step. What isn't in square brackets is a gas. Each gas is the one written molecule, though some would condense or form dimers, as those of Al and Ga do strongly. Plane-wave PAW DFT, with no zero-point terms. Learned potentials proposed the structures, r²SCAN+rVV10 converged them, and any other method is a single point on those. RPBE has no dispersion term, so can put a state that dispersion binds, as it does a large adsorbed molecule, far too high. This sort missed our check against the temperatures at which chlorosilanes and TiCl₄ begin to etch fluoride powders, which tests only an order. Over 17 cases, the energy of an atom's whole removal from one flat face in r²SCAN+rVV10 put 28 of 38 like pairs (74%) in the measured order, where the mark was 75% and chance gives 50%. Those cases rest on seven slabs, and no other ligand or sort of surface was tested. With two or more ligands on the atom, one search alone can miss a far lower form. "], "members": [{"member": "amorphous HfO₂ with 6.7 F per nm²", "note": "[Hf with 4 acac] → [vacancy] + Hf(acac)₄. It starts from a rebuilt surface, 0.21 eV below the prepared one in r²SCAN+rVV10, in which the Hf atom has 5 F and 1 O as neighbours. An O and an F beside that atom have traded sites. With 4 acac, 1 of the surface's own O has changed site. That state's energy includes this, on which the methods can differ much. Around the vacancy, 1 of the surface's own O has changed site. That state's energy includes this, on which the methods can differ much. The whole face can rebuild to a lower form. Its own record lists a doubt.", "r²SCAN+rVV10": 4.64, "HSE06-D3(BJ)": 4.85, "rev-vdW-DF2": 3.64, "RPBE": -0.81, "ωB97M-V": 5.09}, {"member": "chlorinated monoclinic HfO₂(-111), with 9.2 Cl per nm²", "note": "[Hf with 4 acac] → [vacancy] + Hf(acac)₄. It starts from a rebuilt surface, 0.76 eV below the prepared one in r²SCAN+rVV10, in which the Hf atom has already come out onto the surface, 3.2 Å from its site, and has 5 Cl and 1 O as neighbours. Some O and Cl have also changed sites. With 4 acac, 1 of the surface's own O has changed site. That state's energy includes this, on which the methods can differ much. With 4 acac, the Hf atom has moved 3.3 Å from its place in the rebuilt surface, and is already partly removed. Around the vacancy, 1 of the surface's own O has changed site. That state's energy includes this, on which the methods can differ much. Its own record lists a doubt.", "r²SCAN+rVV10": 1.88, "HSE06-D3(BJ)": 2.2, "rev-vdW-DF2": 1.62, "ωB97M-V": 2.04}, {"member": "fluorinated monoclinic HfO₂(-111), with 18.3 F per nm²", "note": "[Hf with 4 acac] → [vacancy] + Hf(acac)₄. It starts from a rebuilt surface, 1.19 eV below the prepared one in r²SCAN+rVV10, in which the Hf atom has already come out onto the surface, 6.3 Å from its site, and has 6 F as neighbours. An O and an F have also traded sites 8 Å from that atom, which gives 0.2 eV of that gain. With 4 acac, 1 of the surface's own O has changed site. That state's energy includes this, on which the methods can differ much. With 4 acac, the Hf atom has moved 6.4 Å from its place in the rebuilt surface. By a learned potential, the surface with 4 acac on its Hf atom and 4 F fewer is metastable by about 0.4 eV. The whole face can rebuild to a lower form. Its own record lists a doubt.", "r²SCAN+rVV10": 3.72, "HSE06-D3(BJ)": 3.78, "rev-vdW-DF2": 2.81, "RPBE": -1.39, "ωB97M-V": 3.95}]}, {"quantity": "the energy of the whole removal from this site, in eV", "methods_and_checks": ["A model of a step in thermal atomic layer etching. Materials and reagents are varied systematically, so this pair needn't be a known or workable etch. Each value is the energy of its equation's right side less the left, so a large positive one is a very unfavourable step. What isn't in square brackets is a gas. Each gas is the one written molecule, though some would condense or form dimers, as those of Al and Ga do strongly. Plane-wave PAW DFT, with no zero-point terms. Learned potentials proposed the structures, r²SCAN+rVV10 converged them, and any other method is a single point on those. RPBE has no dispersion term, so can put a state that dispersion binds, as it does a large adsorbed molecule, far too high. This sort missed our check against the temperatures at which chlorosilanes and TiCl₄ begin to etch fluoride powders, which tests only an order. Over 17 cases, the energy of an atom's whole removal from one flat face in r²SCAN+rVV10 put 28 of 38 like pairs (74%) in the measured order, where the mark was 75% and chance gives 50%. Those cases rest on seven slabs, and no other ligand or sort of surface was tested. With two or more ligands on the atom, one search alone can miss a far lower form. "], "members": [{"member": "amorphous HfO₂ with 6.7 F per nm²", "note": "[surface] + 4 Hacac → [vacancy] + Hf(acac)₄ + 4 HF. It starts from a rebuilt surface, 0.21 eV below the prepared one in r²SCAN+rVV10, in which the Hf atom has 5 F and 1 O as neighbours. An O and an F beside that atom have traded sites. Around the vacancy, 1 of the surface's own O has changed site. That state's energy includes this, on which the methods can differ much. The whole face can rebuild to a lower form. Its own record lists a doubt.", "r²SCAN+rVV10": 4.48, "HSE06-D3(BJ)": 4.33, "rev-vdW-DF2": 3.98, "RPBE": 3.86, "ωB97M-V": 4.22}, {"member": "chlorinated monoclinic HfO₂(-111), with 9.2 Cl per nm²", "note": "[surface] + 4 Hacac → [vacancy] + Hf(acac)₄ + 4 HCl. It starts from a rebuilt surface, 0.76 eV below the prepared one in r²SCAN+rVV10, in which the Hf atom has already come out onto the surface, 3.2 Å from its site, and has 5 Cl and 1 O as neighbours. Some O and Cl have also changed sites. Around the vacancy, 1 of the surface's own O has changed site. That state's energy includes this, on which the methods can differ much. Its own record lists a doubt.", "r²SCAN+rVV10": 1.47, "HSE06-D3(BJ)": 2.09, "rev-vdW-DF2": 1.36, "RPBE": 1.01, "ωB97M-V": 1.31}, {"member": "fluorinated monoclinic HfO₂(-111), with 18.3 F per nm²", "note": "[surface] + 4 Hacac → [vacancy] + Hf(acac)₄ + 4 HF. It starts from a rebuilt surface, 1.19 eV below the prepared one in r²SCAN+rVV10, in which the Hf atom has already come out onto the surface, 6.3 Å from its site, and has 6 F as neighbours. An O and an F have also traded sites 8 Å from that atom, which gives 0.2 eV of that gain. The whole face can rebuild to a lower form. Its own record lists a doubt.", "r²SCAN+rVV10": 2.73, "HSE06-D3(BJ)": 2.65, "rev-vdW-DF2": 2.54, "RPBE": 2.91, "ωB97M-V": 2.42}], "agreement": {"margin": 0.03, "all methods but RPBE": {"on_each_member's_sign": {"agree": 3, "disagree": 0}, "on_each_pair's_order": {"agree": 3, "disagree": 0}}, "all methods": {"on_each_member's_sign": {"agree": 3, "disagree": 0}, "on_each_pair's_order": {"agree": 3, "disagree": 0}}, "HSE06-D3(BJ) against r²SCAN+rVV10": {"on_each_member's_sign": {"agree": 3, "disagree": 0}, "on_each_pair's_order": {"agree": 3, "disagree": 0}, "mean_difference": 0.13, "mean_absolute_difference_as_percent_of_the_mean_size": 9.8, "mean_absolute_difference_in_changes_between_members_as_percent_of_their_mean_size": 25.6}, "rev-vdW-DF2 against r²SCAN+rVV10": {"on_each_member's_sign": {"agree": 3, "disagree": 0}, "on_each_pair's_order": {"agree": 3, "disagree": 0}, "mean_difference": -0.267, "mean_absolute_difference_as_percent_of_the_mean_size": 9.2, "mean_absolute_difference_in_changes_between_members_as_percent_of_their_mean_size": 13.0}, "ωB97M-V against r²SCAN+rVV10": {"on_each_member's_sign": {"agree": 3, "disagree": 0}, "on_each_pair's_order": {"agree": 3, "disagree": 0}, "mean_difference": -0.243, "mean_absolute_difference_as_percent_of_the_mean_size": 8.4, "mean_absolute_difference_in_changes_between_members_as_percent_of_their_mean_size": 5.0}, "RPBE against r²SCAN+rVV10": {"on_each_member's_sign": {"agree": 3, "disagree": 0}, "on_each_pair's_order": {"agree": 3, "disagree": 0}, "mean_difference": -0.3, "mean_absolute_difference_as_percent_of_the_mean_size": 14.5, "mean_absolute_difference_in_changes_between_members_as_percent_of_their_mean_size": 26.6}}}, {"quantity": "the energy to take up the last ligand from another reagent, in eV", "methods_and_checks": ["A model of a step in thermal atomic layer etching. Materials and reagents are varied systematically, so this pair needn't be a known or workable etch. Each value is the energy of its equation's right side less the left, so a large positive one is a very unfavourable step. What isn't in square brackets is a gas. Each gas is the one written molecule, though some would condense or form dimers, as those of Al and Ga do strongly. Plane-wave PAW DFT, with no zero-point terms. Learned potentials proposed the structures, r²SCAN+rVV10 converged them, and any other method is a single point on those. RPBE has no dispersion term, so can put a state that dispersion binds, as it does a large adsorbed molecule, far too high. This sort missed our check against the temperatures at which chlorosilanes and TiCl₄ begin to etch fluoride powders, which tests only an order. Over 17 cases, the energy of an atom's whole removal from one flat face in r²SCAN+rVV10 put 28 of 38 like pairs (74%) in the measured order, where the mark was 75% and chance gives 50%. Those cases rest on seven slabs, and no other ligand or sort of surface was tested. With two or more ligands on the atom, one search alone can miss a far lower form. "], "members": [{"member": "amorphous HfO₂ with 6.7 F per nm²", "note": "[Hf with 3 acac] + Sn(acac)₂ → [Hf with 4 acac] + SnF(acac). It starts from a rebuilt surface, 0.21 eV below the prepared one in r²SCAN+rVV10, in which the Hf atom has 5 F and 1 O as neighbours. An O and an F beside that atom have traded sites. With 3 acac, 1 of the surface's own O has changed site. That state's energy includes this, on which the methods can differ much. With 4 acac, 1 of the surface's own O has changed site. That state's energy includes this, on which the methods can differ much. The whole face can rebuild to a lower form. Its own record lists a doubt.", "r²SCAN+rVV10": 0.52, "rev-vdW-DF2": 0.61, "RPBE": 1.72, "ωB97M-V": 0.36}, {"member": "fluorinated monoclinic HfO₂(-111), with 18.3 F per nm²", "note": "[Hf with 3 acac] + Sn(acac)₂ → [Hf with 4 acac] + SnF(acac). It starts from a rebuilt surface, 1.19 eV below the prepared one in r²SCAN+rVV10, in which the Hf atom has already come out onto the surface, 6.3 Å from its site, and has 6 F as neighbours. An O and an F have also traded sites 8 Å from that atom, which gives 0.2 eV of that gain. With 3 acac, 1 of the surface's own O has changed site. That state's energy includes this, on which the methods can differ much. With 3 acac, the Hf atom has moved 6.4 Å from its place in the rebuilt surface. With 4 acac, 1 of the surface's own O has changed site. That state's energy includes this, on which the methods can differ much. With 4 acac, the Hf atom has moved 6.4 Å from its place in the rebuilt surface. By a learned potential, the surface with 4 acac on its Hf atom and 4 F fewer is metastable by about 0.4 eV. The whole face can rebuild to a lower form. Its own record lists a doubt.", "r²SCAN+rVV10": 0.47, "HSE06-D3(BJ)": 0.48, "rev-vdW-DF2": 0.53, "RPBE": 1.65, "ωB97M-V": 0.33}]}, {"quantity": "the energy of the whole removal from this site by that reagent, in eV", "methods_and_checks": ["A model of a step in thermal atomic layer etching. Materials and reagents are varied systematically, so this pair needn't be a known or workable etch. Each value is the energy of its equation's right side less the left, so a large positive one is a very unfavourable step. What isn't in square brackets is a gas. Each gas is the one written molecule, though some would condense or form dimers, as those of Al and Ga do strongly. Plane-wave PAW DFT, with no zero-point terms. Learned potentials proposed the structures, r²SCAN+rVV10 converged them, and any other method is a single point on those. RPBE has no dispersion term, so can put a state that dispersion binds, as it does a large adsorbed molecule, far too high. This sort missed our check against the temperatures at which chlorosilanes and TiCl₄ begin to etch fluoride powders, which tests only an order. Over 17 cases, the energy of an atom's whole removal from one flat face in r²SCAN+rVV10 put 28 of 38 like pairs (74%) in the measured order, where the mark was 75% and chance gives 50%. Those cases rest on seven slabs, and no other ligand or sort of surface was tested. With two or more ligands on the atom, one search alone can miss a far lower form. "], "members": [{"member": "amorphous HfO₂ with 6.7 F per nm²", "note": "[surface] + 4 Sn(acac)₂ → [vacancy] + Hf(acac)₄ + 4 SnF(acac). It starts from a rebuilt surface, 0.21 eV below the prepared one in r²SCAN+rVV10, in which the Hf atom has 5 F and 1 O as neighbours. An O and an F beside that atom have traded sites. Around the vacancy, 1 of the surface's own O has changed site. That state's energy includes this, on which the methods can differ much. The whole face can rebuild to a lower form. Its own record lists a doubt.", "r²SCAN+rVV10": 3.57, "HSE06-D3(BJ)": 3.41, "rev-vdW-DF2": 2.94, "RPBE": 1.59, "ωB97M-V": 3.63}, {"member": "fluorinated monoclinic HfO₂(-111), with 18.3 F per nm²", "note": "[surface] + 4 Sn(acac)₂ → [vacancy] + Hf(acac)₄ + 4 SnF(acac). It starts from a rebuilt surface, 1.19 eV below the prepared one in r²SCAN+rVV10, in which the Hf atom has already come out onto the surface, 6.3 Å from its site, and has 6 F as neighbours. An O and an F have also traded sites 8 Å from that atom, which gives 0.2 eV of that gain. The whole face can rebuild to a lower form. Its own record lists a doubt.", "r²SCAN+rVV10": 1.82, "HSE06-D3(BJ)": 1.73, "rev-vdW-DF2": 1.49, "RPBE": 0.65, "ωB97M-V": 1.83}], "agreement": {"margin": 0.03, "all methods but RPBE": {"on_each_member's_sign": {"agree": 2, "disagree": 0}, "on_each_pair's_order": {"agree": 1, "disagree": 0}}, "all methods": {"on_each_member's_sign": {"agree": 2, "disagree": 0}, "on_each_pair's_order": {"agree": 1, "disagree": 0}}, "HSE06-D3(BJ) against r²SCAN+rVV10": {"on_each_member's_sign": {"agree": 2, "disagree": 0}, "on_each_pair's_order": {"agree": 1, "disagree": 0}, "mean_difference": -0.125, "mean_absolute_difference_as_percent_of_the_mean_size": 4.6, "mean_absolute_difference_in_changes_between_members_as_percent_of_their_mean_size": 4.0}, "rev-vdW-DF2 against r²SCAN+rVV10": {"on_each_member's_sign": {"agree": 2, "disagree": 0}, "on_each_pair's_order": {"agree": 1, "disagree": 0}, "mean_difference": -0.48, "mean_absolute_difference_as_percent_of_the_mean_size": 17.8, "mean_absolute_difference_in_changes_between_members_as_percent_of_their_mean_size": 17.1}, "ωB97M-V against r²SCAN+rVV10": {"on_each_member's_sign": {"agree": 2, "disagree": 0}, "on_each_pair's_order": {"agree": 1, "disagree": 0}, "mean_difference": 0.035, "mean_absolute_difference_as_percent_of_the_mean_size": 1.3, "mean_absolute_difference_in_changes_between_members_as_percent_of_their_mean_size": 2.9}, "RPBE against r²SCAN+rVV10": {"on_each_member's_sign": {"agree": 2, "disagree": 0}, "on_each_pair's_order": {"agree": 1, "disagree": 0}, "mean_difference": -1.57, "mean_absolute_difference_as_percent_of_the_mean_size": 58.4, "mean_absolute_difference_in_changes_between_members_as_percent_of_their_mean_size": 46.3}}}]}